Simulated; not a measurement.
{"formula": "Cs3Sr2PbBr9", "space_group": "P-3m1", "property": "electric field gradients and quadrupole couplings", "method": {"name": "r²SCAN+rVV10", "program": "dft", "known_error": "In our tests on 74 crystals, 83 quadrupole couplings of various elements lay typically 10% from the measured ones, and within 25% four times in five, though small ones can be far off."}, "notes": ["The gradients are for atoms at rest. Vzz is the tensor's principal value of largest size. A coupling is the size of eQVzz/h, for the isotope's tabulated quadrupole moment Q (Stone, IAEA, INDC(NDS)-0833, 2021). A site's number counts its element's sites in the structure's order.", "Spin–orbit coupling is left out, which can move the gradients at and beside Pb. In our tests it moved some heavy elements' by next to nothing, and Bi's in Bi₂Se₃ by over half.", "We haven't compared a gradient at Pb with measurement, so the known error doesn't cover it.", "The remaining notes are on the crystal's structure and ground state.", "Without spin–orbit coupling, the gap in r²SCAN+rVV10 of a halide of Tl or Pb is typically about 10% too narrow.", "With spin–orbit coupling a gap in r²SCAN+rVV10 is usually too narrow, so it needn't be nearer the real one than the gap without."], "values": {"sites": {"Cs1": {"Vzz_1e21_V_per_m2": 0.0}, "Cs2": {"Vzz_1e21_V_per_m2": 0.0}, "Sr": {"Vzz_1e21_V_per_m2": -0.037, "asymmetry": 0.0, "isotope": "87Sr", "quadrupole_coupling_size_MHz": 0.276, "highest_NQR_line_MHz": 0.046}, "Pb": {"Vzz_1e21_V_per_m2": 0.21, "asymmetry": 0.0}, "Br1": {"Vzz_1e21_V_per_m2": 3.65, "asymmetry": 0.06, "Vzz_axis": "towards a neighbouring Sr", "isotope": "79Br", "quadrupole_coupling_size_MHz": 27.3, "highest_NQR_line_MHz": 13.6}, "Br2": {"Vzz_1e21_V_per_m2": 10.5, "asymmetry": 0.01, "Vzz_axis": "along its bonds to Pb and Sr", "isotope": "79Br", "quadrupole_coupling_size_MHz": 78.0, "highest_NQR_line_MHz": 39.0}}}, "structure": {"cell": {"a": 8.356, "c": 10.234}, "sites": [["Cs", "1a", 0, 0, 0], ["Cs", "2d", "1/3", "2/3", 0.3385], ["Sr", "2d", "1/3", "2/3", 0.8341], ["Pb", "1b", 0, 0, 0.5], ["Br", "3e", 0.5, 0, 0], ["Br", "6i", 0.1669, 0.8331, 0.666]], "relaxed_in": "r²SCAN+rVV10", "starting_structure": "a calculated one from the Alexandria database"}, "ground_state": {"method": "r²SCAN+rVV10", "program": "dft", "energy_above_hull_meV_per_atom": 48, "magnetic_order": "none"}, "notes_on_the_results": {"notes": ["By Löwdin's projections, Br1's p orbital along the axis of Vzz holds 1.79 electrons, and the two across it 1.84 each on average; Br2's p orbital along the axis of Vzz holds 1.73 electrons, and the two across it 1.87 each on average. These counts move charge from anions to cations, so they compare only between sites with like neighbours, and to about 0.03 electron. In our tests an imbalance of under 0.2 electron followed the gradient poorly.", "At Cs1 and Cs2, Vzz is under 0.005 in size, and is counted as zero."]}, "run_times": {"this_property": ["r²SCAN+rVV10 single point with electric field gradients (15 atoms, 100 k-points): 15 s on 16 vCPUs (Intel Xeon).", "r²SCAN+rVV10 single point (15 atoms, 100 k-points): 12 s on 16 vCPUs (Intel Xeon).", "Together these used 7.2 vCPU-minutes."]}}